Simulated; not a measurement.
{"formula": "Rb2AgCoO4", "space_group": "Amm2", "property": "magnetic ground state among collinear orders", "method": {"name": "r²SCAN+U (U = 2.3 eV on Co)", "program": "dft", "known_error": "On oxides and halides with a U in our tests, it told rightly whether a magnet has a net moment or is an antiferromagnet in 158 of 184, missed measured ordered moments by 0.3 μB on average, and gave an order to 10 of 11 that really have none. Its competing phases and elements may have used any of our builds. Put on one zero, their energies agreed within 0.13 meV per atom in nine of ten, but about one magnetic run in fifty ended in another state."}, "notes": ["The moments are spins alone, and a site's is that within a sphere whose radius is about 0.4 of its atom's shortest bond.", "In our tests on oxides, the gap in r²SCAN with a U missed measured ones by 0.5 eV on average, and was about as often too wide as too narrow."], "caution": "Some of these results are doubtful; see the notes after them.", "structure": {"cell": {"a": 5.72, "b": 4.672, "c": 12.24}, "sites": [["Rb", "2a", 0, 0, 0], ["Rb", "2b", 0.5, 0, 0.3986], ["Ag", "2a", 0, 0, 0.7026], ["Co", "2b", 0.5, 0, 0.698], ["O", "4c", 0.2635, 0, 0.5965], ["O", "4c", 0.2726, 0, 0.804]], "relaxed_in": "r²SCAN+U (U = 2.3 eV on Co)", "starting_structure": "a calculated one from the Open Quantum Materials Database"}, "values": {"magnetic_order": "antiferromagnetic", "kind_of_order_is_decided_in_this_method": true, "net_moment_μB_per_formula_unit": 0.0, "site_moments_μB": {"Co": [1.72, -1.72]}, "list_of_orders": [{"order": "the ground state's order (spins opposed in all of the Co–Co pairs at 4.67 Å, all at 5.72 Å and half at 6.55 Å)", "energy_meV_per_magnetic_atom": -1.1}, {"order": "spins opposed in none of the Co–Co pairs at 4.67 Å, all at 5.72 Å and all at 6.55 Å", "energy_meV_per_magnetic_atom": -0.9}, {"order": "spins opposed in none of the Co–Co pairs at 4.67 Å, all at 5.72 Å and none at 6.55 Å", "energy_meV_per_magnetic_atom": -0.9}, {"order": "spins opposed in all of the Co–Co pairs at 4.67 Å, none at 5.72 Å and half at 6.55 Å", "energy_meV_per_magnetic_atom": -0.2}, {"order": "parallel spins", "energy_meV_per_magnetic_atom": 0}]}, "ground_state": {"method": "r²SCAN+U", "program": "dft", "energy_above_hull_meV_per_atom": 21}, "notes_on_the_results": {"notes": ["By their coarse meshes of k-points, the list's energies can be several meV off.", "Spins are opposed in all of the Co–Co pairs at 4.67 Å and in all at 5.72 Å. The spins form alternating (111) layers, 3.5 Å apart.", "This is the lowest state found from 11 collinear starts. The list's distances and energies, per Co, are from rougher runs with fewer k-points, on the structure relaxed from parallel spins. With the full k-points, and relaxed only where that promised a gain, this state lies 1.1 meV per Co below parallel spins. Relaxing this order promised next to no gain, so its structure is the one to which the parallel start relaxed. The list leaves out further states, from 0.0 up.", "The electrons with a U may settle in several states, and this is the lowest that a search found in this cell. A run that starts from free atoms' orbitals, with high parallel spins, ends instead in a metal with moments of 2.8 μB. That lies 112 meV per atom above the lowest state that a search of the orbitals finds, with both on a starting guess that a learned potential had relaxed and DFT hadn't."]}}